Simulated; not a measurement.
{"material": "amorphous B₂O₃ on InAlAs₂", "family": "amorphous insulators on silicon, germanium and other cubic channels", "design": {"channel": "InAlAs2", "host": "B", "guest": null, "share": 0.2, "nitrogen": 0}, "what": "band alignment of amorphous B₂O₃ and InAlAs₂(001), as the mean of 10 stacks", "method": "A stack is periodic, with two abrupt interfaces on InAlAs₂(001), and has no native oxide, interlayer, hydrogen or fixed charge. Both of the channel's faces end in Al and In. The insulator has just enough extra anions to take the electrons of the faces' cut bonds. The channel is an unstrained, ordered cell of eight atoms, and not a random alloy. The insulator was melted and quenched between the faces by the learned potential PET-MAD, with every mass set to 25 u, under restraints that keep the channel whole, its back bonds free of anions, the anions apart and the film unpolarised. Then r²SCAN relaxed it for up to about eight steps at one k-point, with the channel's inner planes held, and lined up the two sides by the potentials at their atoms. The insulator's edges are medians over 6 cells of the glass alone, which PET-MAD quenched and r²SCAN relaxed. They are from PBE0 with 1/ε∞ of exact exchange, in one snapshot of PET-MAD's zero-point and 300 K vibrations. The channel's edges are HSE06's at r²SCAN's lattice, with the valence edge raised as spin–orbit coupling raises r²SCAN's. The code is our DFT code, but for the channel's lattice and spin–orbit shift and the glass's ε∞, which are VASP's. The optical permittivity is from r²SCAN in VASP.", "check_against_measurements": {"summary": "This method failed its check, against internal photoemission from one group on 12 channels and photoemission from seven groups on silicon. Between channels, a change in the insulator's conduction edge over the channel's valence edge was 0.68 eV off (root mean square), where 0.5 was allowed and predicting no change gives 0.70. A change of insulator was 0.69 eV off for electrons, against 0.64, and 0.87 for holes, against 0.92. Without silica, both were about twice as far off as predicting no change. Against internal photoemission, the conduction edges of insulators other than silica lay 0.5 eV too low on silicon, on average, and 0.5 eV too high on germanium. Barriers for holes were 0.7 eV too high on average, and Al₂O₃'s and HfO₂'s on silicon 0.9 to 2.3 eV too high. Nine of the alloy channels weren't compared, SiGe among them. The channel's gap, which the barrier for electrons subtracts, is unchecked, as are the density, the permittivity and the bonds.", "properties": {}}, "caveats": ["The potential feels no long-range field, and it sets where the ions near the interface end up, and so the interface's dipole. Melting eight pairs again in r²SCAN moved their mean barriers by up to 0.7 eV, and the standard errors leave that out.", "A stack has a gap if r²SCAN gives it over 0.3 eV at its one k-point. The others are averaged in, and the mean is unsound if they are the majority.", "By our own rule, a cell is partly crystallised if its cations' strongest Bragg peak is over half a perfect crystal's. Glassy ones have 0.15 to 0.4 of it, and some lie between.", "The hybrid's gaps of these glasses can miss those of real films by about 2 eV either way. Silica's is 9.9 eV against a measured 8.9 (Afanas'ev and Stesmans, 2000)."], "percent_of_stacks_with_a_gap": 100.0, "channel_gap_ev": 1.361, "values": {"electron_barrier_ev": 4.237, "hole_barrier_ev": 4.786, "insulator_gap_ev": 10.383, "density_g_cm3": 1.553, "optical_permittivity": 1.93}, "standard_errors_of_sampling": {"electron_barrier_ev": 0.177, "hole_barrier_ev": 0.217, "insulator_gap_ev": 0.211, "density_g_cm3": 0.052, "optical_permittivity": 0.038}, "standard_deviation_between_stacks_ev": 0.499, "with_the_glass_edges_from": {"r2scan": {"electron_barrier_ev": 3.142, "hole_barrier_ev": 2.097}, "hse06": {"electron_barrier_ev": 3.262, "hole_barrier_ev": 3.003}, "dielectric_dependent_pbe0_at_rest": {"electron_barrier_ev": 4.356, "hole_barrier_ev": 5.198}}, "partly_crystallised_but_counted_with_the_rest": {"stacks": "0 of 10", "cells_of_the_glass": "0 of 6"}, "definitions": "The barrier for holes is the channel's valence edge less the insulator's, and that for electrons is the insulator's conduction edge less the channel's. By our own rule, the glass's valence edge passes over one filled level for every 20 anions, which in oxides usually puts it 0.2 to 0.7 eV under the highest, and with nitrogen can put it further. Its conduction edge passes over up to as many empty levels that are spread over fewer than ten atoms.", "run_times": ["r²SCAN and HSE06 on the channel's crystal in our DFT code (8 atoms): 322 s on 16 vCPUs (Intel Xeon).", "melt, quench and vibrations of the glass with PET-MAD, 6 runs (130 atoms): 1,594 to 1,760 s each on 4 vCPUs (Intel Xeon).", "r²SCAN relaxation of the glass in our DFT code, 6 runs (130 atoms): 505 to 1,236 s each on 16 vCPUs (AMD EPYC, Intel Xeon).", "levels of the glass in our DFT code, once with HSE06 and twice with dielectric-dependent PBE0, 6 runs (130 atoms): 222 to 370 s each on 16 vCPUs (AMD EPYC, Intel Xeon).", "melt and quench of the insulator on the channel with PET-MAD, 10 runs (280 atoms): 725 to 1,945 s each on 16 vCPUs (AMD EPYC, Intel Xeon).", "r²SCAN relaxation of the stack in our DFT code, 10 runs (280 atoms): 270 to 1,037 s each on 16 vCPUs (AMD EPYC, Intel Xeon)."]}